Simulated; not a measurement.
{"material": "Hf0.5Zr0.5O2 with Al on 6.25% of the cation sites and compensating vacancies on 1.56% of the O sites, as a (001) film at -2% biaxial strain", "wanted": "its permittivity, stiffness and piezoelectric constants", "series": ["Hf0.5Zr0.5O2 with 2 Al on cation sites and 1 anion vacancy, in a cell of 32 formula units, as a (001) film: the strain changes", "Fluorite oxides with 2 Al on cation sites and 1 anion vacancy, in a cell of 32 formula units, as a (001) film at -2% strain: the host changes", "Hf0.5Zr0.5O2 with 2 X on cation sites and 1 anion vacancy, in a cell of 32 formula units, as a (001) film at -2% strain: the element X changes", "Hf0.5Zr0.5O2 with 2n Al on cation sites and n anion vacancies, in a cell of 32 formula units, as a (001) film at -2% strain: the number n changes"], "method": "Plane-wave PAW DFT in our DFT code, at 0 K, in a neutral periodic cell of 32 formula units, Hf15Zr15Al2O63, with a smooth cutoff centred at 570 eV (510 in HSE06). Structures were searched with the learned potential PET-MAD, and relaxed on the forces of r²SCAN+rVV10. The cations are in one fixed quasi-random arrangement. Vacancies and guest anions are on the lowest sites that a search of each stress-free phase found. The search for the tetragonal phase leans against forms in which Hf and Zr lose their eighth bond, so such a form can lie lower. The film is a bulk cell with no surfaces, whose plane is held at this strain from the same composition's stress-free polar phase (positive is tensile). It can stretch and shear out of that plane. The other phases are clamped to that plane, each in the lowest of the orientations that fit it best. One that wasn't found may last in an orientation that fits less well. Values in r²SCAN, PBEsol and LDA are each relaxed again in that functional, on its own lattice. Gaps are between the last filled and the first empty level on four k-points that include Γ, after a search for lower electronic states, and HSE06's are on the r²SCAN+rVV10 structures. Optical permittivities and Born charges are by perturbation theory, on k-points that our DFT code refines. The ions' harmonic response, the stiffness and the Berry phases are by finite differences on the k-point (¼, ¼, ¼).", "definitions": "Permittivities are relative and at fixed strain, stiffnesses are at fixed field, and piezoelectric constants are the proper ones. All are those of one domain, with no part from moving walls, hopping defects or a change of phase. Axes 1, 2 and 3 are x, y and z, which lie along or near each cell's a, b and c. In the polar phase a is the long axis, and c points along the polarisation as counted from the fluorite structure. The tetragonal phase has a cell like the fluorite's, and its fourfold axis is that of its largest shift, which is usually a. d33f is along the normal of the film, with the plane across it clamped. A mean is a third of the trace. Stiffnesses are the slopes of the stress in the strained state, and C13 is that of σ3. The effective polar frequency is that at which one vibration with all the Born charges' strength would give the ions' part of the permittivity. The shifts are means along axis 3, for a field or a strain along it, and linearity is tested only there. Coordinations are Hoppe's effective ones.", "known_errors": ["Mean errors of r²SCAN+rVV10 against measurements at room temperature, with marks that were set beforehand: monoclinic and polar fluorites' static permittivity, 17% on 4 values (mark 25%); bulk yttria-stabilised zirconia's static permittivity, 21% on 4 values (mark 20%) and 44% on 1 change with doping, which misses; doped tetragonal and cubic films' static permittivity, 41% on 6 values (mark 25%), which misses; yttria-stabilised zirconia's optical permittivity, 9% on 1 value (mark 10%).", "For HfO2 and its alloys alone, the sizes were off by these amounts: static permittivity −31 to +145% (8 values).", "For ZrO2 and its alloys alone, the sizes were off by these amounts: static permittivity −11 to +27% (6 values); optical permittivity +9% (1 value).", "Laboratories differ by up to about half on these permittivities. Stiffnesses, piezoelectric constants, strained films and uncompensated vacancies weren't checked against measurements.", "Against denser k-meshes, in one or two doped cells, the semilocal permittivities, stiffnesses and e33 moved by 0.2% at most, and the shears' e by under 2%, but the one k-point splits tetragonal HfO2's two equal principal values by up to 6%.", "In 16 polar cells VASP, along our DFT code's patterns of shifts, differed on average by 2.9% in the ions' part of ε33, 3.7% in e33 and 0.6% in C33.", "In 3 doped hafnias, the standard deviation between two or three quasi-random arrangements was 0 to 2% in the monoclinic phase's mean static permittivity, 1 to 5% in the polar one's, 18 to 39% in the tetragonal one's and 7 to 43% in e33.", "In 5 doped zirconias, the standard deviation between two or three quasi-random arrangements was 0 to 1% in the monoclinic phase's mean static permittivity, 1 to 10% in the polar one's, 2 to 7% in the tetragonal one's and 3 to 32% in e33."], "doubts": ["Some of these results are doubtful; see the notes after them."], "phases": {"polar orthorhombic (Pca2₁)": {"mean_static_permittivity": {"r²SCAN+rVV10": 23.3, "r²SCAN": 24.3, "PBEsol": 24.4, "LDA": 23.2}, "static_permittivity_normal_to_the_film": {"r²SCAN+rVV10": 27.7, "r²SCAN": 29.5, "PBEsol": 28.4, "LDA": 27.2}, "static_permittivity_11_22_33": {"r²SCAN+rVV10": [19.4, 22.7, 27.7], "r²SCAN": [20.0, 23.4, 29.5], "PBEsol": [20.4, 24.3, 28.4], "LDA": [19.3, 23.3, 27.2]}, "mean_optical_permittivity": {"r²SCAN+rVV10": 4.81, "r²SCAN": 4.79, "PBEsol": 5.23, "LDA": 5.23}, "e33_C_per_m2": {"r²SCAN+rVV10": -0.63, "r²SCAN": -0.67, "PBEsol": -0.46, "LDA": -0.59}, "e31_C_per_m2": {"r²SCAN+rVV10": -0.76, "r²SCAN": -1.19, "PBEsol": -0.49, "LDA": -0.17}, "e32_C_per_m2": {"r²SCAN+rVV10": -1.5, "r²SCAN": -1.57, "PBEsol": -1.42, "LDA": -1.35}, "e15_C_per_m2": {"r²SCAN+rVV10": -0.06, "r²SCAN": -0.2, "PBEsol": 0.01, "LDA": 0.09}, "e24_C_per_m2": {"r²SCAN+rVV10": 0.97, "r²SCAN": 0.99, "PBEsol": 1.04, "LDA": 1.09}, "d33f_pm_per_V": {"r²SCAN+rVV10": -1.54, "r²SCAN": -1.89, "PBEsol": -1.15, "LDA": -1.36}, "C11_C22_C33_GPa": {"r²SCAN+rVV10": [414, 411, 432], "r²SCAN": [390, 408, 425], "PBEsol": [399, 395, 416], "LDA": [434, 418, 441]}, "C23_C13_C12_GPa": {"r²SCAN+rVV10": [154, 126, 187], "r²SCAN": [151, 112, 176], "PBEsol": [150, 126, 184], "LDA": [161, 143, 201]}, "C44_C55_C66_GPa": {"r²SCAN+rVV10": [76, 79, 124], "r²SCAN": [70, 69, 117], "PBEsol": [71, 75, 119], "LDA": [76, 82, 127]}, "gap_eV": {"r²SCAN+rVV10": 4.13, "r²SCAN": 4.15, "PBEsol": 3.67, "LDA": 3.67, "HSE06": 5.27}, "lattice_constants_A": {"r²SCAN+rVV10": [5.135, 4.919, 5.114], "r²SCAN": [5.155, 4.929, 5.125], "PBEsol": [5.126, 4.914, 5.109], "LDA": [5.075, 4.878, 5.071]}, "what_explains_them_in_r²SCAN+rVV10": {"angles_deg": [90.3, 90.5, 90.0], "volume_per_cation_site_A3": 32.29, "density_g_per_cm3": 8.209, "by_element": {"Al": {"coordination": 5.2, "bond_A": 1.909, "bader_charge_e": 2.6, "mean_born_charge_e": 3.38, "shift_against_O_pm_per_MV_per_cm": 0.93, "shift_against_O_pm_per_percent_of_strain": -1.55}, "Hf": {"coordination": 6.7, "bond_A": 2.115, "bader_charge_e": 2.72, "mean_born_charge_e": 5.2, "shift_against_O_pm_per_MV_per_cm": 0.92, "shift_against_O_pm_per_percent_of_strain": -0.5}, "Zr": {"coordination": 6.6, "bond_A": 2.122, "bader_charge_e": 2.68, "mean_born_charge_e": 5.29, "shift_against_O_pm_per_MV_per_cm": 0.94, "shift_against_O_pm_per_percent_of_strain": -0.66}, "O": {"coordination": 3.3, "bond_A": 2.102, "bader_charge_e": -1.37, "mean_born_charge_e": -2.6}}, "mean_stress_in_the_plane_GPa": -9.3, "anions'_mean_polar_shift_A": 0.255, "vacancies'_and_guest_anions'_sites": [{"what": "anion vacancy", "bonded_sites": ["Al", "Zr", "Zr"], "nearest_dopant_A": 2.1}], "effective_polar_frequency_per_cm": 307, "ions'_part_of_the_permittivity_33": {"linear": 22.9, "between fields of ±1 MV/cm": 23.0}, "with_the_ions_clamped": {"e33_C_per_m2": 0.61, "C33_GPa": 469}, "ions'_part_of_e33_C_per_m2": {"linear": -1.24, "between strains of ±0.5%": -1.24}}}, "tetragonal (P4₂/nmc)": {"orientation": "It has its fourfold axis in the film's plane.", "mean_static_permittivity": {"r²SCAN+rVV10": 39.2, "r²SCAN": 61.5, "PBEsol": 40.7, "LDA": 34.2}, "static_permittivity_normal_to_the_film": {"r²SCAN+rVV10": 54.3, "r²SCAN": 101.6, "PBEsol": 54.9, "LDA": 42.4}, "static_permittivity's_principal_values": {"r²SCAN+rVV10": [18.4, 43.7, 55.5], "r²SCAN": [18.4, 51.5, 114.5], "PBEsol": [19.8, 47.0, 55.2], "LDA": [20.2, 39.5, 42.7]}, "mean_optical_permittivity": {"r²SCAN+rVV10": 4.84, "r²SCAN": 4.8, "PBEsol": 5.27, "LDA": 5.29}, "gap_eV": {"r²SCAN+rVV10": 4.59, "r²SCAN": 4.61, "PBEsol": 4.06, "LDA": 4.03, "HSE06": 5.73}, "lattice_constants_A": {"r²SCAN+rVV10": [5.135, 4.919, 5.096], "r²SCAN": [5.155, 4.929, 5.115], "PBEsol": [5.126, 4.914, 5.088], "LDA": [5.075, 4.878, 5.044]}, "share_of_Hf_and_Zr_with_eight_bonds_of_those_that_vacancies_allow": {"r²SCAN+rVV10": 0.95, "r²SCAN": 0.8, "PBEsol": 0.95, "LDA": 1.0}, "what_explains_them_in_r²SCAN+rVV10": {"angles_deg": [89.6, 89.1, 90.0], "volume_per_cation_site_A3": 32.17, "density_g_per_cm3": 8.238, "by_element": {"Al": {"coordination": 4.0, "bond_A": 1.816, "bader_charge_e": 2.59, "mean_born_charge_e": 3.24, "shift_against_O_pm_per_MV_per_cm": 0.83}, "Hf": {"coordination": 6.6, "bond_A": 2.118, "bader_charge_e": 2.73, "mean_born_charge_e": 5.24, "shift_against_O_pm_per_MV_per_cm": 2.08}, "Zr": {"coordination": 6.7, "bond_A": 2.138, "bader_charge_e": 2.69, "mean_born_charge_e": 5.37, "shift_against_O_pm_per_MV_per_cm": 1.92}, "O": {"coordination": 3.2, "bond_A": 2.102, "bader_charge_e": -1.37, "mean_born_charge_e": -2.63}}, "mean_stress_in_the_plane_GPa": -8.4, "anions'_mean_tetragonal_shift_along_a_b_c_A": [0.26, 0.0, 0.06], "vacancies'_and_guest_anions'_sites": [{"what": "anion vacancy", "bonded_sites": ["Al", "Hf", "Hf", "Hf"], "nearest_dopant_A": 2.3}], "effective_polar_frequency_per_cm": 225, "ions'_part_of_the_permittivity_33": {"linear": 49.2, "between fields of ±1 MV/cm": 50.2}}}, "monoclinic (P2₁/c)": {"orientation": "It has its long axis (when stress-free) along the film's normal and its twofold axis in the film's plane.", "mean_static_permittivity": {"r²SCAN+rVV10": 18.1, "r²SCAN": 18.1, "PBEsol": 19.4, "LDA": 18.0}, "static_permittivity_normal_to_the_film": {"r²SCAN+rVV10": 15.7, "r²SCAN": 15.9, "PBEsol": 17.0, "LDA": 15.6}, "static_permittivity's_principal_values": {"r²SCAN+rVV10": [15.0, 19.0, 20.4], "r²SCAN": [15.1, 18.8, 20.3], "PBEsol": [15.8, 20.0, 22.4], "LDA": [14.9, 18.8, 20.4]}, "mean_optical_permittivity": {"r²SCAN+rVV10": 4.67, "r²SCAN": 4.63, "PBEsol": 5.06, "LDA": 5.07}, "gap_eV": {"r²SCAN+rVV10": 4.23, "r²SCAN": 4.3, "PBEsol": 3.69, "LDA": 3.67, "HSE06": 5.35}, "lattice_constants_A": {"r²SCAN+rVV10": [5.135, 4.919, 5.337], "r²SCAN": [5.155, 4.929, 5.366], "PBEsol": [5.126, 4.914, 5.342], "LDA": [5.075, 4.878, 5.295]}, "what_explains_them_in_r²SCAN+rVV10": {"angles_deg": [97.7, 90.2, 90.0], "volume_per_cation_site_A3": 33.4, "density_g_per_cm3": 7.935, "by_element": {"Al": {"coordination": 5.2, "bond_A": 1.922, "bader_charge_e": 2.59, "mean_born_charge_e": 3.37, "shift_against_O_pm_per_MV_per_cm": 1.03}, "Hf": {"coordination": 6.6, "bond_A": 2.108, "bader_charge_e": 2.71, "mean_born_charge_e": 5.13, "shift_against_O_pm_per_MV_per_cm": 0.39}, "Zr": {"coordination": 6.5, "bond_A": 2.113, "bader_charge_e": 2.67, "mean_born_charge_e": 5.23, "shift_against_O_pm_per_MV_per_cm": 0.44}, "O": {"coordination": 3.3, "bond_A": 2.098, "bader_charge_e": -1.36, "mean_born_charge_e": -2.57}}, "mean_stress_in_the_plane_GPa": -8.3, "vacancies'_and_guest_anions'_sites": [{"what": "anion vacancy", "bonded_sites": ["Al", "Hf", "Zr"], "nearest_dopant_A": 2.0}], "effective_polar_frequency_per_cm": 355, "ions'_part_of_the_permittivity_33": {"linear": 11.2, "between fields of ±1 MV/cm": 11.3}}}}, "changes": {"from": "Hf0.5Zr0.5O2 with Al on 6.25% of the cation sites and compensating vacancies on 1.56% of the O sites, as a (001) film at 0% biaxial strain", "the polar phase's static permittivity normal to the film": {"r²SCAN+rVV10": -2.4, "r²SCAN": -0.6, "PBEsol": -3.0, "LDA": -1.4, "methods_agree_on_the_sign": "yes"}, "the polar phase's e33, in C/m²": {"r²SCAN+rVV10": 0.74, "r²SCAN": 0.46, "PBEsol": 0.92, "LDA": 0.7, "methods_agree_on_the_sign": "yes"}, "the polar phase's d33 with its plane clamped, in pm/V": {"r²SCAN+rVV10": 2.18, "r²SCAN": 1.03, "PBEsol": 2.93, "LDA": 1.93, "methods_agree_on_the_sign": "yes"}, "the tetragonal phase's static permittivity normal to the film, with its fourfold axis in the film's plane": {"methods_agree_on_the_sign": "no", "note": "In at least one method the other case's tetragonal cell is far from its pure phase."}, "the monoclinic phase's static permittivity normal to the film, with its long axis (when stress-free) along the film's normal and its twofold axis in the film's plane": {"r²SCAN+rVV10": 0.2, "r²SCAN": 0.1, "PBEsol": 0.9, "LDA": 0.2, "methods_agree_on_the_sign": "too close to tell"}}, "r²SCAN+rVV10_structure_of_the_polar_phase": {"cell_A": [[10.271, 0.0, 0.0], [0.0, 9.837, 0.0], [-0.091, -0.049, 10.227]], "fractional_positions": {"Al": "0.0026 0.9916 0.9942; 0.7827 0.5052 0.7299", "Hf": "0.9834 0.9920 0.4977; 0.0133 0.7674 0.2408; 0.9857 0.4937 0.4986; 0.0028 0.2536 0.7518; 0.7342 0.7594 0.4995; 0.7358 0.2684 0.5143; 0.5191 0.7492 0.7490; 0.5172 0.7529 0.2487; 0.4757 0.4878 0.0047; 0.4848 0.4904 0.5065; 0.5112 0.2611 0.7525; 0.2683 0.9894 0.2505; 0.2337 0.7605 0.0013; 0.2332 0.7607 0.4990; 0.2264 0.2524 0.0005", "Zr": "0.0144 0.7606 0.7504; 0.9787 0.4911 0.9941; 0.0172 0.2549 0.2499; 0.7680 0.9897 0.7554; 0.7545 0.9927 0.2529; 0.7387 0.7509 0.9887; 0.7677 0.4894 0.2544; 0.7307 0.2697 0.9862; 0.4902 0.9867 0.0032; 0.4853 0.9913 0.5042; 0.5209 0.2597 0.2586; 0.2664 0.9884 0.7549; 0.2593 0.4906 0.7510; 0.2643 0.4897 0.2528; 0.2335 0.2592 0.5041", "O": "0.8701 0.8513 0.8683; 0.8823 0.8585 0.6188; 0.8645 0.8527 0.3674; 0.8898 0.9053 0.1101; 0.9317 0.5897 0.8117; 0.8165 0.5919 0.5683; 0.9374 0.5916 0.3166; 0.8177 0.5920 0.0790; 0.8493 0.3721 0.8616; 0.8838 0.3661 0.6267; 0.8695 0.3532 0.3772; 0.8782 0.3410 0.1179; 0.9173 0.1039 0.8696; 0.8275 0.1033 0.5931; 0.9270 0.0911 0.3224; 0.6184 0.8879 0.8730; 0.6340 0.8976 0.6250; 0.6166 0.8947 0.3734; 0.6402 0.8786 0.1243; 0.6867 0.6431 0.8117; 0.5641 0.6657 0.5645; 0.6840 0.6584 0.3219; 0.5642 0.6556 0.0667; 0.5979 0.3799 0.8905; 0.6390 0.4062 0.6433; 0.6207 0.3977 0.3852; 0.6288 0.3934 0.1302; 0.6742 0.1538 0.8240; 0.5678 0.1666 0.5747; 0.6852 0.1597 0.3409; 0.6177 0.1302 0.0949; 0.3703 0.8500 0.8776; 0.3821 0.8511 0.6272; 0.3684 0.8522 0.3751; 0.3869 0.8531 0.1256; 0.4318 0.5845 0.8199; 0.3143 0.5880 0.5664; 0.4352 0.5846 0.3200; 0.3088 0.5869 0.0711; 0.3541 0.3525 0.8763; 0.3814 0.3558 0.6277; 0.3712 0.3514 0.3793; 0.3811 0.3465 0.1270; 0.4315 0.0913 0.8294; 0.3189 0.0896 0.5747; 0.4367 0.0873 0.3206; 0.3278 0.0916 0.0727; 0.1138 0.9030 0.8823; 0.1319 0.8988 0.6245; 0.1160 0.8986 0.3739; 0.1401 0.8925 0.1261; 0.1830 0.6641 0.8215; 0.0675 0.6634 0.5676; 0.1816 0.6655 0.3141; 0.0572 0.6670 0.0621; 0.1060 0.3886 0.8733; 0.1282 0.3949 0.6254; 0.1196 0.3967 0.3753; 0.1284 0.3924 0.1222; 0.1747 0.1576 0.8189; 0.0653 0.1596 0.5736; 0.1845 0.1585 0.3233; 0.0655 0.1428 0.0755"}}, "notes_on_the_results": {"doubts": ["The methods disagree widely on the tetragonal phase's mean static permittivity: from 34.2 to 61.5."]}, "run_times": ["one phase's search with PET-MAD, and its r²SCAN+rVV10 relaxations in our DFT code, 3 runs (95 atoms): 912 to 1,065 s each on 4 vCPUs (AMD EPYC).", "one phase's search with PET-MAD, and its r²SCAN+rVV10 relaxations in our DFT code, 3 runs (95 atoms): 923 to 1,369 s each on 8 vCPUs (AMD EPYC).", "one phase's r²SCAN+rVV10 relaxations in our DFT code as a clamped film, with starts and steps from PET-MAD, 3 runs (95 atoms): 145 to 912 s each on 8 vCPUs (AMD EPYC, Intel Xeon).", "r²SCAN+rVV10 relaxations and responses to fields and strains, for 3 phases, in our DFT code (95 atoms): 4,064 s on 16 vCPUs (AMD EPYC).", "the phases relaxed again in r²SCAN, in our DFT code, with steps from PET-MAD (95 atoms): 231 s on 8 vCPUs (AMD EPYC).", "r²SCAN relaxations and responses to fields and strains, for 3 phases, in our DFT code (95 atoms): 1,515 s on 16 vCPUs (AMD EPYC).", "the phases relaxed again in PBEsol, in our DFT code, with steps from PET-MAD (95 atoms): 191 s on 8 vCPUs (AMD EPYC).", "PBEsol relaxations and responses to fields and strains, for 3 phases, in our DFT code (95 atoms): 1,601 s on 16 vCPUs (AMD EPYC).", "the phases relaxed again in LDA, in our DFT code, with steps from PET-MAD (95 atoms): 167 s on 8 vCPUs (AMD EPYC).", "LDA relaxations and responses to fields and strains, for 3 phases, in our DFT code (95 atoms): 1,436 s on 16 vCPUs (Intel Xeon).", "HSE06 single points in our DFT code, with a search for lower electronic states (95 atoms): 26 s on one H200."]}